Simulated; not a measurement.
{"formula": "NiC4N6", "space_group": "P4_2/mnm", "property": "phonon spectrum", "method": {"name": "harmonic phonons by finite displacements in r²SCAN", "program": "The DFT code for the forces and phonopy 4.13 for the interpolation, with our own scripts for the force constants and sums", "known_error": "In our tests of r²SCAN on magnetic insulators, mostly with a U, the highest optical frequency at Γ, without any longitudinal shift, was typically 1% from the measured one and at worst 35% (17 crystals), and the entropy, which lacks the spins' part, up to 22% too low (4)."}, "notes": ["The force constants are from frozen waves at 6 distinct wavevectors, on a superlattice that is at least 13 Å across.", "The LO–TO splitting is from Born charges and ε∞ found by perturbation theory with PBEsol+U, on the crystal as relaxed in PBEsol+U, with a U of 6.2 eV on Ni, so the longitudinal modes and the highest frequency are less sure than the rest.", "The optical frequencies at Γ are without the shift of the longitudinal modes.", "The sums over the modes are given whether or not the crystal survives to each temperature, and leave out anharmonicity, thermal expansion and the spins' part.", "An instability between the calculated wavevectors could be missed, as could a weak one to a uniform strain.", "The Debye temperature is that of a Debye spectrum with the same mean frequency, and can lie far from the usual one, which rests on the sound waves.", "Wavevectors q are in the reciprocal axes of the conventional cell.", "The remaining notes are on the crystal's structure and ground state.", "r²SCAN can choose the wrong magnetic order, or give one to a crystal that really has none."], "caution": "Some of these results are doubtful; see the notes after them.", "values": {"has_imaginary_modes": null, "highest_frequency_cm-1": 2353, "optical_frequencies_at_gamma_cm-1": [21, 69, 69, 115, 130, 150, 150, 152, 152, 158, 158, 161, 165, 166, 224, 227, 237, 237, 242, 242, 247, 264, 277, 277, 283, 287, 287, 305, 314, 333, 334, 500, 500, 503, 508, 511, 511, 515, 516, 516, 520, 520, 528, 693, 693, 697, 702, 999, 1000, 1000, 1011, 1369, 1369, 1371, 1375, 2274, 2274, 2274, 2310, 2331, 2331, 2332, 2348], "highest_longitudinal_frequency_at_gamma_cm-1": 2353, "frequencies_at_zone_boundary_cm-1": {"M": [36, 36, 67, 67, 73, 73, 97, 97, 114, 114, 158, 158, 163, 163, 177, 177, 204, 204, 242, 242, 242, 242, 252, 252, 255, 255, 271, 271, 291, 291, 310, 310, 334, 334, 501, 501, 508, 508, 512, 512, 512, 512, 518, 518, 528, 528, 693, 693, 700, 700, 1001, 1001, 1007, 1007, 1369, 1369, 1373, 1373, 2276, 2276, 2288, 2288, 2332, 2332, 2343, 2343], "X": [58, 58, 70, 70, 79, 79, 93, 93, 105, 105, 154, 154, 163, 163, 169, 169, 202, 202, 233, 233, 247, 247, 256, 256, 264, 264, 280, 280, 294, 294, 307, 307, 330, 330, 503, 503, 506, 506, 509, 509, 514, 514, 519, 519, 527, 527, 693, 693, 700, 700, 1001, 1001, 1006, 1006, 1370, 1370, 1372, 1372, 2272, 2272, 2293, 2293, 2331, 2331, 2344, 2344], "R": [62, 62, 67, 67, 87, 87, 137, 137, 153, 153, 154, 154, 176, 176, 198, 198, 201, 201, 213, 213, 218, 218, 238, 238, 246, 246, 274, 274, 302, 302, 314, 314, 323, 323, 508, 508, 509, 509, 511, 511, 512, 512, 522, 522, 525, 525, 690, 690, 698, 698, 996, 996, 998, 998, 1375, 1375, 1380, 1380, 2285, 2285, 2304, 2304, 2334, 2334, 2343, 2343], "A": [65, 65, 67, 67, 82, 82, 137, 137, 161, 161, 161, 161, 171, 171, 188, 188, 197, 197, 204, 204, 219, 219, 237, 237, 258, 258, 271, 271, 304, 304, 311, 311, 328, 328, 506, 506, 508, 508, 512, 512, 516, 516, 518, 518, 527, 527, 690, 690, 697, 697, 994, 994, 999, 999, 1373, 1373, 1380, 1380, 2285, 2285, 2298, 2298, 2330, 2330, 2344, 2344], "Z": [67, 67, 79, 79, 82, 82, 130, 130, 161, 161, 162, 162, 162, 162, 192, 192, 204, 204, 213, 213, 220, 220, 235, 235, 257, 257, 269, 269, 291, 291, 309, 309, 337, 337, 506, 506, 507, 507, 509, 509, 517, 517, 521, 521, 525, 525, 690, 690, 698, 698, 994, 994, 999, 999, 1373, 1373, 1385, 1385, 2282, 2282, 2323, 2323, 2329, 2329, 2348, 2348]}, "dispersion_cm-1": {"(ζ, 0, 0)": {"ζ = 0": [0, 0, 0, 21, 69, 69, 115, 130, 150, 150, 152, 152, 158, 158, 161, 165, 166, 224, 227, 237, 242, 242, 247, 255, 264, 277, 283, 285, 287, 291, 305, 314, 333, 334, 501, 501, 503, 508, 511, 511, 515, 516, 516, 520, 526, 528, 693, 696, 697, 702, 999, 1000, 1004, 1011, 1369, 1369, 1371, 1375, 2274, 2274, 2274, 2310, 2331, 2332, 2341, 2348], "ζ = 1/4*": [32, 35, 41, 51, 72, 75, 102, 109, 133, 133, 152, 154, 161, 162, 165, 167, 181, 220, 236, 236, 237, 240, 253, 255, 266, 272, 279, 283, 292, 292, 306, 312, 331, 332, 501, 502, 504, 507, 509, 512, 514, 515, 517, 520, 526, 528, 693, 694, 698, 701, 1000, 1002, 1003, 1010, 1369, 1370, 1371, 1374, 2271, 2273, 2281, 2305, 2331, 2332, 2342, 2347], "ζ = 1/2": [58, 58, 70, 70, 79, 79, 93, 93, 105, 105, 154, 154, 163, 163, 169, 169, 202, 202, 233, 233, 247, 247, 256, 256, 264, 264, 280, 280, 294, 294, 307, 307, 330, 330, 503, 503, 506, 506, 509, 509, 514, 514, 519, 519, 527, 527, 693, 693, 700, 700, 1001, 1001, 1006, 1006, 1370, 1370, 1372, 1372, 2272, 2272, 2293, 2293, 2331, 2331, 2344, 2344]}, "(ζ, ζ, 0)": {"ζ = 0": [0, 0, 0, 21, 69, 69, 115, 130, 150, 150, 152, 152, 158, 158, 161, 165, 166, 224, 227, 237, 242, 242, 247, 255, 264, 277, 283, 285, 287, 291, 305, 314, 333, 334, 501, 501, 503, 508, 511, 511, 515, 516, 516, 520, 526, 528, 693, 696, 697, 702, 999, 1000, 1004, 1011, 1369, 1369, 1371, 1375, 2274, 2274, 2274, 2310, 2331, 2332, 2341, 2348], "ζ = 1/4*": [12, 45, 52, 70, 79, 84, 92, 103, 104, 130, 158, 158, 163, 164, 165, 169, 188, 214, 233, 241, 242, 244, 248, 253, 266, 273, 274, 280, 289, 294, 307, 311, 330, 333, 501, 505, 505, 506, 509, 512, 514, 514, 518, 519, 527, 528, 693, 693, 699, 701, 1000, 1000, 1006, 1009, 1369, 1370, 1372, 1374, 2271, 2275, 2282, 2300, 2332, 2332, 2342, 2346], "ζ = 1/2": [36, 36, 67, 67, 73, 73, 97, 97, 114, 114, 158, 158, 163, 163, 177, 177, 204, 204, 242, 242, 242, 242, 252, 252, 255, 255, 271, 271, 291, 291, 310, 310, 334, 334, 501, 501, 508, 508, 512, 512, 512, 512, 518, 518, 528, 528, 693, 693, 700, 700, 1001, 1001, 1007, 1007, 1369, 1369, 1373, 1373, 2276, 2276, 2288, 2288, 2332, 2332, 2343, 2343]}, "(0, 0, ζ)": {"ζ = 0": [0, 0, 0, 21, 69, 69, 115, 130, 150, 150, 152, 152, 158, 158, 161, 165, 166, 224, 227, 237, 237, 242, 242, 252, 264, 277, 277, 283, 287, 287, 305, 314, 333, 346, 501, 501, 503, 508, 511, 511, 515, 516, 520, 520, 523, 528, 693, 693, 697, 702, 999, 1000, 1000, 1011, 1369, 1369, 1375, 1385, 2274, 2274, 2310, 2331, 2331, 2332, 2348, 2353], "ζ = 1/4*": [33, 33, 38, 98, 107, 107, 117, 128, 128, 139, 139, 155, 161, 164, 172, 172, 181, 221, 224, 225, 225, 242, 242, 245, 258, 273, 273, 286, 291, 295, 295, 310, 330, 345, 503, 503, 504, 510, 510, 510, 511, 521, 521, 521, 521, 528, 692, 692, 697, 700, 997, 997, 998, 1007, 1371, 1371, 1379, 1385, 2278, 2278, 2314, 2330, 2330, 2330, 2347, 2351], "ζ = 1/2": [67, 67, 79, 79, 82, 82, 130, 130, 161, 161, 162, 162, 162, 162, 192, 192, 204, 204, 213, 213, 220, 220, 235, 235, 257, 257, 269, 269, 291, 291, 309, 309, 337, 337, 506, 506, 507, 507, 509, 509, 517, 517, 521, 521, 525, 525, 690, 690, 698, 698, 994, 994, 999, 999, 1373, 1373, 1385, 1385, 2282, 2282, 2323, 2323, 2329, 2329, 2348, 2348]}}, "density_of_states": {"bin_width_cm-1": 200, "percent_of_modes": [25, 26, 18, 6, 3, 3, 6, 0, 0, 0, 0, 12]}, "mean_frequency_cm-1": 661, "mean_frequency_by_element_cm-1": {"Ni": 209, "C": 844, "N": 614}, "debye_temperature_of_the_mean_frequency_K": 1268, "widest_gap_cm-1": 885, "branch_groups": [{"branches": 32, "range_cm-1": [0, 314], "kinetic_energy_percent": {"N": 63, "C": 20, "Ni": 17}}, {"branches": 2, "range_cm-1": [323, 346], "kinetic_energy_percent": {"N": 62, "C": 19, "Ni": 19}}, {"branches": 12, "range_cm-1": [500, 528], "kinetic_energy_percent": {"C": 72, "N": 28}}, {"branches": 4, "range_cm-1": [689, 702], "kinetic_energy_percent": {"C": 69, "N": 31}}, {"branches": 4, "range_cm-1": [994, 1011], "kinetic_energy_percent": {"N": 84, "C": 16}}, {"branches": 4, "range_cm-1": [1369, 1386], "kinetic_energy_percent": {"N": 97}}, {"branches": 6, "range_cm-1": [2271, 2334], "kinetic_energy_percent": {"C": 64, "N": 36}}, {"branches": 2, "range_cm-1": [2341, 2353], "kinetic_energy_percent": {"C": 65, "N": 35}}], "zero_point_energy_meV_per_atom": 122.9, "vibrational_free_energy_meV_per_atom": {"50 K": 123, "100 K": 121, "200 K": 112, "298 K": 97, "600 K": 22, "1000 K": -126}, "vibrational_entropy_J_per_K_mol_atoms": {"50 K": 1.6, "100 K": 5.0, "200 K": 11.8, "298 K": 17.5, "600 K": 29.9, "1000 K": 40.7}, "isochoric_heat_capacity_J_per_K_mol_atoms": {"50 K": 2.9, "100 K": 7.2, "200 K": 12.7, "298 K": 15.6, "600 K": 19.8, "1000 K": 22.1}, "isochoric_specific_heat_at_298_K_J_per_g_K": 0.9, "mean_on_site_force_constant_N_per_m": {"Ni": 184, "C": 950, "N": 654}, "rms_displacement_along_one_axis_at_298_K_Å": null, "rms_displacement_along_one_axis_at_0_K_Å": null, "rms_displacement_by_axis_at_298_K_Å": null}, "structure": {"cell": {"a": 6.659, "c": 7.284}, "sites": [["Ni", "2a", 0, 0, 0], ["C", "8j", 0.2986, 0.2986, 0.1547], ["N", "4f", 0.229, 0.229, 0], ["N", "8j", 0.3523, 0.3523, 0.2982]], "relaxed_in": "r²SCAN", "starting_structure": "a calculated one from the Materials Cloud three-dimensional crystals database, as copied in the data set Massive Atomic Diversity"}, "ground_state": {"method": "r²SCAN", "program": "dft", "energy_above_hull_meV_per_atom": 323, "magnetic_order": "ferromagnetic"}, "notes_on_the_results": {"notes": ["No mode is imaginary at the wavevectors that were calculated. Between them the interpolation dips to 5i cm⁻¹ in a few modes, which is probably its own error. Calculated directly at q = (1/8, 1/8, 0), where it gave 5i, the lowest mode is 6 cm⁻¹.", "The zone's boundary is listed only where a wave doubles the cell. The softest mode there has 46% of its kinetic energy on N, 39% on Ni and 16% on C, and moves the atoms mostly perpendicular to c.", "The displacements are unsettled and may be far off, and the sums at 50 to 200 K are less sure than the rest, since they rest on the longest waves, which the interpolation makes too soft.", "A mode at Γ or on the zone's boundary is too soft, beside the calculation's noise, to be sure of its frequency or that it's real.", "The forces are those of its calculated ferromagnetic order at 0 K.", "The dispersion's lines are in the reciprocal axes of the conventional cell, and run from Γ up to the wave that doubles the primitive cell. A point with * is interpolated, which is least sure for the lowest branches, and can make a real mode imaginary. At ζ = 0 the longitudinal modes have their shift for that direction. Here the interpolation may well make the lowest modes too soft.", "The remaining notes are on the crystal's structure and ground state.", "Without a U, the gap in r²SCAN of a compound with moments on an open d shell can be several times too narrow."]}, "run_times": {"this_property": ["r²SCAN single point, 60 runs (spin-polarised): from 18 s (22 atoms, 144 k-points) to 8.5 min (176 atoms, 18 k-points) on 16 vCPUs, summing to 1.8 h.", "PBEsol+U single point, 2 runs (22 atoms, spin-polarised): 12 s (36 k-points) and 19 s (108 k-points) on 4 vCPUs (AMD EPYC).", "PBEsol+U relaxation (22 atoms, 36 k-points, spin-polarised, 7 steps): 12 s on 16 vCPUs (AMD EPYC).", "PBEsol+U single point with band energies (22 atoms, 108 k-points, bands at 42 k-points, spin-polarised): 14 s on 16 vCPUs (AMD EPYC).", "PBEsol+U single point with band energies (22 atoms, 108 k-points, bands at 3 k-points, spin-polarised): 18 s on 4 vCPUs (AMD EPYC).", "PBEsol+U DFPT permittivity and Born charges with their ground state (22 atoms, 48 k-points, further k-points of its own for the field's response, spin-polarised): 33 s on 16 vCPUs (AMD EPYC).", "phonopy, phonon spectrum and thermal properties from given force constants (22 atoms): 4 s on 4 vCPUs (AMD EPYC).", "phonopy, phonon density of states from given force constants (22 atoms): 2 s on 4 vCPUs (AMD EPYC).", "phonopy, phonon dispersion from given force constants (22 atoms): 2 s on 4 vCPUs (AMD EPYC).", "Together these used 29 vCPU-hours."]}}